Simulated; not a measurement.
{"formula": "AsP", "space_group": "R-3m", "property": "band gap", "method": {"name": "HSE06, without phonons or spin–orbit coupling", "program": "dft", "known_error": "In our tests HSE06 closed several narrow gaps, of up to 0.3 eV, and an optical one of 0.75 eV. A zero can also be false where the real crystal has a lower symmetry."}, "caution": "The crystal's structure or ground state is in some doubt; see the notes after the results.", "values": {"band_gap_eV": 0.0}, "measured": ["Measured on AsP (alloy, Cmce): band gap 0.23 eV (FTIR absorption).", "Measured on P0.5As0.5 (alloy, Cmce): band gap 0.26 eV (absorption edge from polarised infrared reflection)."], "structure": {"cell": {"a": 3.534, "c": 22.62}, "sites": [["As", "6c", 0, 0, 0.0962], ["P", "6c", 0, 0, 0.3743]], "relaxed_in": "r²SCAN+rVV10", "starting_structure": "a calculated one from the Alexandria database"}, "ground_state": {"method": "r²SCAN+rVV10", "program": "dft", "energy_above_hull_meV_per_atom": 47, "band_gap_eV": 0.0, "magnetic_order": "none"}, "notes_on_the_results": {"notes": ["The remaining notes are on the crystal's structure and ground state.", "Another structure of this formula, one from the Materials Project in space group C2/m, lies 22 meV per atom below the crystal."]}, "run_times": {"this_property": ["HSE06 single point with band energies (4 atoms, 256 k-points, bands at 8 k-points): 65 s on 16 vCPUs (AMD EPYC)."]}}